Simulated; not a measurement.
{"formula": "ZrSiS", "space_group": "P4/nmm", "property": "the elastic constants, and the bulk, shear and Young's moduli", "method": {"name": "small strains, starting from the crystal as relaxed in r²SCAN+D4", "program": "our DFT code", "run_in": "r²SCAN+D4", "as_run": ["Our DFT code strained the relaxed crystal, in r²SCAN+D4."], "in_general": "The cell is strained slightly along each independent direction, its atoms are relaxed, and the elastic constants are read from the stresses, in the ground state's own method and magnetic order. The moduli are Hill's means for a dense polycrystal at 0 K. They say how a perfect crystal gives at first, and nothing of when it yields or breaks. Our DFT code, VASP or ABINIT gives the forces and stresses, and our own scripts fit the constants to them. Outside our DFT code they also relax the atoms, and they correct VASP's stress for its cutoff."}, "notes": ["Our DFT code strained the relaxed crystal, in r²SCAN+D4."], "values": {"bulk_modulus_in_GPa": 137, "shear_modulus_in_GPa": 97, "Young's_modulus_in_GPa": 235}, "structure": {"origin_choice": 2, "cell": {"a": 3.541, "c": 8.113}, "sites": [["Zr", "2c", 0.25, 0.25, 0.2689], ["Si", "2a", 0.75, 0.25, 0], ["S", "2c", 0.25, 0.25, 0.6224]], "relaxed_in": "r²SCAN+D4", "starting_structure": "a measured one from the Crystallography Open Database"}, "notes_on_the_results": {"notes": ["Elastic constants in GPa (atoms relaxed under strains of about 2%, x along a and y in the plane of a and b): C₁₁ = 278, C₁₂ = 74.0, C₁₃ = 81.3, C₃₃ = 208, C₄₄ = 92.9, C₆₆ = 133.", "A polycrystal, by Hill's mean: bulk modulus 137 GPa, shear modulus 97.1 GPa, Young's modulus 235 GPa, Poisson's ratio 0.21.", "A scan of these strained cells with the program dftd4 found no sharp step in D4."]}, "run_times": {"this_calculation": ["Our DFT code, r²SCAN+D4 relaxation in a fixed cell for the elastic constants, 5 runs (6 atoms, 3,249 k-points): from 17 s (3 steps) to 2.5 min (5 steps) on 16 vCPUs, summing to 5.6 min.", "dftd4, D4 dispersion coefficients under strain (6 atoms): 1 s on 4 vCPUs (AMD EPYC).", "Together these used 90 vCPU-minutes."]}}